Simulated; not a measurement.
{"material": "GaN with Zn on 16.7% of the cation sites and Zr on 16.7% of the cation sites, stress-free", "series": ["GaN with 8 X on cation sites and 8 Zr on cation sites, in a cell of 48 formula units, stress-free: the element X changes", "GaN with 8 Zn on cation sites and 8 X on cation sites, in a cell of 48 formula units, stress-free: the element X changes", "GaN with n Zn on cation sites and n Zr on cation sites, in a cell of 48 formula units, stress-free: the number n changes"], "method": "Plane-wave PAW DFT in our DFT code, with static nuclei, in a neutral periodic cell of 48 formula units, Ga32Zn8Zr8N48. Structures were searched with the learned potential PET-MAD, which also proposed the steps, and relaxed on r²SCAN+rVV10's forces at the k-point (¼, ¼, ¼). Values in r²SCAN, PBEsol and LDA are each relaxed again in that functional, on its own lattice, and HSE06's are single points on the r²SCAN+rVV10 structures. Energies, gaps and charges are taken on four k-points that include Γ, after a search for lower electronic states, which also tries spin in the main method, and in the others if the gap is narrow. A gap is between the last filled and the first empty level there, a defect's included. The smooth cutoff is centred at 570 eV, or 510 eV in HSE06. The cell's size and c/a are free, and it keeps its hexagonal or cubic shape. The cations are in one fixed quasi-random arrangement. Coordinations are Hoppe's effective ones, with their weighted bond lengths. The layered structure is the wurtzite's own cell, relaxed with each column's mean buckling held at zero, so it needn't be a minimum. Rock salt and zinc blende have a quasi-random arrangement of their own. Two cells' levels are lined up by the mean electrostatic potential at their N atoms. There is no vibrational, surface or interface energy.", "known_errors": ["The checks against measurements give mean differences, for r²SCAN+rVV10 unless another method is named. Our marks were set beforehand. A value's is in brackets, and changes between compositions or stresses have to be within 50% of their size, with 80% going the right way.", "The lattice constant a, against AlScN and GaScN films: 0.8% off on 13 values (mark 1%); the changes are 31% off; 9 of 9 go the right way. This met our marks.", "The ratio c/a, against AlScN, AlBN, GaScN and ZnMgO films: 0.9% off on 20 values (mark 1.5%); the changes are 33% off; 12 of 12 go the right way. This met our marks.", "The HSE06 gap, against AlScN, AlBN, AlYN and ZnMgO films: 12% off on 13 values (mark 10%); the changes are 39% off; 7 of 8 go the right way. This missed our marks.", "The dopant's share past which rock salt is lower than wurtzite, against where it first appears in films: 33% off on 4 values (mark 25%). This missed our marks. It's 49% against 35 to 40% in AlScN, 37% against 58% in ZnMgO, and 19% against 30% in AlCrN.", "Other dopants weren't checked, nor the effects of vacancies or strain.", "VASP's r²SCAN+rVV10 differs by 1% on 7 energies (of 339 meV per formula unit on average).", "In undoped crystals, on 33 energies (of 350 meV per formula unit on average), the differences from the RPA are 3% for r²SCAN+rVV10, 5% for r²SCAN, 9% for PBEsol, 6% for LDA and 4% for HSE06.", "A doped cell's stress-free phases are searched twice, the second time harder. So a lower form may remain.", "Another quasi-random arrangement of the dopants changed 36 energies between phases by 5% on average, and 27 meV per formula unit at most."], "energy_over_the_wurtzite_phase_meV_per_formula_unit": {"layered hexagonal (held flat)": {"r²SCAN+rVV10": 278.6, "r²SCAN": 286.1, "PBEsol": 260.0, "LDA": 269.2, "HSE06": 278.7, "methods_agree_on_the_sign": "yes"}, "rock salt": {"r²SCAN+rVV10": 523.9, "r²SCAN": 578.6, "PBEsol": 498.0, "LDA": 504.5, "HSE06": 577.5, "methods_agree_on_the_sign": "yes"}, "zinc blende": {"r²SCAN+rVV10": 14.9, "r²SCAN": 14.9, "PBEsol": 11.5, "LDA": 10.8, "HSE06": 20.9, "methods_agree_on_the_sign": "yes"}}, "lowest_of_these": {"r²SCAN+rVV10": "wurtzite", "r²SCAN": "wurtzite", "PBEsol": "wurtzite", "LDA": "wurtzite", "HSE06": "wurtzite"}, "changes": {"from": "GaN, stress-free", "the layered hexagonal (held flat) phase's energy over the wurtzite phase's, in meV per formula unit": {"r²SCAN+rVV10": -211.6, "r²SCAN": -209.3, "PBEsol": -208.1, "LDA": -217.8, "HSE06": -211.0, "methods_agree_on_the_sign": "yes"}, "the rock salt phase's energy over the wurtzite phase's, in meV per formula unit": {"r²SCAN+rVV10": -367.4, "r²SCAN": -368.5, "PBEsol": -362.5, "LDA": -376.1, "HSE06": -377.6, "methods_agree_on_the_sign": "yes"}, "the zinc blende phase's energy over the wurtzite phase's, in meV per formula unit": {"r²SCAN+rVV10": 1.2, "r²SCAN": 0.9, "PBEsol": -0.1, "LDA": 0.0, "HSE06": 2.0, "methods_agree_on_the_sign": "too close to tell"}, "the wurtzite phase's gap, in eV": {"r²SCAN+rVV10": -0.63, "r²SCAN": -0.6, "PBEsol": -0.55, "LDA": -0.64, "HSE06": -0.67, "methods_agree_on_the_sign": "yes"}, "the wurtzite phase's last filled and first empty levels, in eV": {"HSE06": [0.44, -0.23]}}, "phases": {"wurtzite": {"search": "PET-MAD relaxed 51 starts, of which 51 kept this phase, and r²SCAN+rVV10 refined 2.", "r²SCAN+rVV10": {"a_A": 3.267, "c_A": 5.213, "c_over_a": 1.596, "mean_u": 0.3826, "least_and_most_buckling_of_a_column_A": [0.44, 0.69], "volume_per_cation_site_A3": 24.09, "by_element": {"Ga": {"coordination": 3.9, "bond_A": 1.952, "bader_charge_e": 1.65}, "Zn": {"coordination": 3.9, "bond_A": 2.034, "bader_charge_e": 1.1}, "Zr": {"coordination": 4.0, "bond_A": 2.065, "bader_charge_e": 2.3}, "N": {"coordination": 3.9, "bond_A": 1.982, "bader_charge_e": -1.67}}}, "r²SCAN": {"a_A": 3.274, "c_A": 5.228}, "PBEsol": {"a_A": 3.268, "c_A": 5.217}, "LDA": {"a_A": 3.238, "c_A": 5.168}, "gap_eV": {"r²SCAN+rVV10": 1.74, "r²SCAN": 1.76, "PBEsol": 1.34, "LDA": 1.49, "HSE06": 2.59}}, "layered hexagonal (held flat)": {"r²SCAN+rVV10": {"a_A": 3.394, "c_A": 4.705, "c_over_a": 1.386, "mean_u": 0.5, "least_and_most_buckling_of_a_column_A": [0.0, 0.0], "volume_per_cation_site_A3": 23.47, "by_element": {"Ga": {"coordination": 3.6, "bond_A": 1.961, "bader_charge_e": 1.68}, "Zn": {"coordination": 3.6, "bond_A": 2.035, "bader_charge_e": 1.13}, "Zr": {"coordination": 4.4, "bond_A": 2.1, "bader_charge_e": 2.32}, "N": {"coordination": 3.7, "bond_A": 1.994, "bader_charge_e": -1.7}}}, "r²SCAN": {"a_A": 3.395, "c_A": 4.744}, "PBEsol": {"a_A": 3.396, "c_A": 4.706}, "LDA": {"a_A": 3.367, "c_A": 4.659}, "gap_eV": {"r²SCAN+rVV10": 1.43, "r²SCAN": 1.47, "PBEsol": 1.03, "LDA": 1.14, "HSE06": 2.3}, "last_filled_and_first_empty_levels'_shifts_from_the_wurtzite_phase_eV": {"HSE06": [0.33, 0.04]}}, "rock salt": {"search": "PET-MAD relaxed 51 starts, of which 51 kept this phase, and r²SCAN+rVV10 refined 2.", "r²SCAN+rVV10": {"a_A": 4.314, "volume_per_cation_site_A3": 20.08, "by_element": {"Ga": {"coordination": 5.8, "bond_A": 2.121, "bader_charge_e": 1.72}, "Zr": {"coordination": 5.8, "bond_A": 2.191, "bader_charge_e": 2.39}, "Zn": {"coordination": 5.7, "bond_A": 2.197, "bader_charge_e": 1.18}, "N": {"coordination": 5.8, "bond_A": 2.145, "bader_charge_e": -1.74}}}, "r²SCAN": {"a_A": 4.325}, "PBEsol": {"a_A": 4.316}, "LDA": {"a_A": 4.279}, "gap_eV": {"r²SCAN+rVV10": 1.89, "r²SCAN": 1.9, "PBEsol": 1.38, "LDA": 1.41, "HSE06": 2.7}, "last_filled_and_first_empty_levels'_shifts_from_the_wurtzite_phase_eV": {"HSE06": [0.03, 0.14]}}, "zinc blende": {"search": "PET-MAD relaxed 51 starts, of which 51 kept this phase, and r²SCAN+rVV10 refined 2.", "r²SCAN+rVV10": {"a_A": 4.586, "volume_per_cation_site_A3": 24.11, "by_element": {"Ga": {"coordination": 4.0, "bond_A": 1.953, "bader_charge_e": 1.64}, "Zr": {"coordination": 4.0, "bond_A": 2.062, "bader_charge_e": 2.27}, "Zn": {"coordination": 3.9, "bond_A": 2.035, "bader_charge_e": 1.09}, "N": {"coordination": 3.9, "bond_A": 1.982, "bader_charge_e": -1.65}}}, "r²SCAN": {"a_A": 4.597}, "PBEsol": {"a_A": 4.588}, "LDA": {"a_A": 4.546}, "gap_eV": {"r²SCAN+rVV10": 2.0, "r²SCAN": 2.0, "PBEsol": 1.59, "LDA": 1.77, "HSE06": 2.85}, "last_filled_and_first_empty_levels'_shifts_from_the_wurtzite_phase_eV": {"HSE06": [-0.34, -0.08]}}}, "r²SCAN+rVV10_structure_of_the_wurtzite_phase": {"cell_A": [[9.8, 0.0, 0.0], [0.0, 11.316, 0.0], [0.0, 0.0, 10.426]], "fractional_positions": {"Ga": "0.9924 0.0072 0.9985; 0.1667 0.2417 0.0015; 0.0035 0.1627 0.2506; 0.9949 0.0053 0.5020; 0.1643 0.2456 0.5036; 0.0000 0.1692 0.7499; 0.1700 0.4095 0.7485; 0.9991 0.6736 0.2571; 0.1643 0.9286 0.2499; 0.9984 0.4970 0.5123; 0.9892 0.6673 0.7471; 0.1666 0.9345 0.7515; 0.3294 0.1653 0.2545; 0.5022 0.4039 0.2519; 0.5034 0.2423 0.5072; 0.3373 0.4938 0.0009; 0.5061 0.7556 0.9896; 0.5004 0.9279 0.2541; 0.5094 0.7585 0.5077; 0.4973 0.9175 0.7506; 0.8307 0.2397 0.9953; 0.6662 0.1577 0.2541; 0.6672 0.9978 0.5019; 0.8327 0.2443 0.5055; 0.6675 0.1611 0.7448; 0.8262 0.4120 0.7479; 0.6601 0.5011 0.9914; 0.8344 0.9243 0.2525; 0.6707 0.4995 0.5102; 0.8317 0.7552 0.5049; 0.6671 0.6681 0.7527; 0.8331 0.9206 0.7535", "Zn": "0.1671 0.4075 0.2533; 0.3384 0.0003 0.0016; 0.3382 0.0068 0.5009; 0.3327 0.1619 0.7448; 0.5017 0.4134 0.7471; 0.3404 0.6650 0.7566; 0.6671 0.9922 0.9987; 0.8269 0.7604 0.9988", "Zr": "0.9997 0.4954 0.9903; 0.1592 0.7624 0.9775; 0.1703 0.7605 0.5142; 0.4998 0.2432 0.9892; 0.3319 0.6688 0.2286; 0.3364 0.4940 0.4982; 0.8368 0.4090 0.2523; 0.6712 0.6708 0.2443", "N": "0.9978 0.0025 0.1883; 0.1637 0.2428 0.1882; 0.9971 0.1679 0.4381; 0.1556 0.4145 0.4469; 0.9970 0.0051 0.6878; 0.1587 0.2506 0.6877; 0.9986 0.1718 0.9381; 0.1773 0.4098 0.9386; 0.9994 0.5107 0.1900; 0.1540 0.7598 0.1867; 0.9980 0.6642 0.4473; 0.1546 0.9227 0.4364; 0.9975 0.4984 0.7013; 0.1587 0.7561 0.7140; 0.9894 0.6642 0.9331; 0.1583 0.9350 0.9370; 0.3329 0.0010 0.1991; 0.5026 0.2427 0.1939; 0.3330 0.1785 0.4392; 0.5170 0.4100 0.4387; 0.3336 0.9911 0.6888; 0.5077 0.2450 0.6905; 0.3247 0.1670 0.9404; 0.4990 0.4214 0.9436; 0.3419 0.4900 0.1948; 0.5038 0.7631 0.1844; 0.3416 0.6730 0.4336; 0.5082 0.9143 0.4386; 0.3256 0.4989 0.6902; 0.5062 0.7500 0.6908; 0.3368 0.6629 0.9673; 0.4986 0.9116 0.9344; 0.6680 0.9987 0.1955; 0.8329 0.2384 0.1862; 0.6698 0.1642 0.4411; 0.8349 0.4152 0.4502; 0.6678 0.9970 0.6876; 0.8332 0.2490 0.6903; 0.6754 0.1617 0.9309; 0.8209 0.4086 0.9415; 0.6630 0.4931 0.1858; 0.8427 0.7585 0.1980; 0.6701 0.6651 0.4439; 0.8347 0.9174 0.4414; 0.6732 0.5050 0.6927; 0.8312 0.7533 0.6902; 0.6642 0.6638 0.9429; 0.8411 0.9214 0.9356"}}, "notes_on_the_results": {"doubts": ["In the r²SCAN+rVV10 relaxation's own k-point and electronic state, the zinc blende phase lies at 12.3 meV per formula unit, and not 14.9."]}, "run_times": ["one phase's search with PET-MAD, and its r²SCAN+rVV10 relaxations in our DFT code (96 atoms): 166 s on 4 vCPUs (AMD EPYC).", "one phase's search with PET-MAD, and its r²SCAN+rVV10 relaxations in our DFT code, 5 runs (96 atoms): 148 to 235 s each on 8 vCPUs (AMD EPYC).", "one route's r²SCAN+rVV10 relaxations and elastic bands in our DFT code, with starts and steps from PET-MAD (96 atoms): 912 s on 8 vCPUs (AMD EPYC).", "r²SCAN+rVV10 single points in our DFT code, with a search for lower electronic states and Bader charges (96 atoms): 504 s on 16 vCPUs (AMD EPYC).", "the phases, bands and saddle relaxed again in r²SCAN, in our DFT code, with steps from PET-MAD (96 atoms): 680 s on 8 vCPUs (AMD EPYC).", "r²SCAN single points in our DFT code, with a search for lower electronic states (96 atoms): 268 s on 16 vCPUs (AMD EPYC).", "the phases, bands and saddle relaxed again in PBEsol, in our DFT code, with steps from PET-MAD (96 atoms): 511 s on 8 vCPUs (AMD EPYC).", "PBEsol single points in our DFT code, with a search for lower electronic states (96 atoms): 73 s on 16 vCPUs (AMD EPYC).", "the phases, bands and saddle relaxed again in LDA, in our DFT code, with steps from PET-MAD (96 atoms): 489 s on 8 vCPUs (AMD EPYC).", "LDA single points in our DFT code, with a search for lower electronic states (96 atoms): 57 s on 16 vCPUs (AMD EPYC).", "HSE06 single points in our DFT code, with a search for lower electronic states (96 atoms): 64 s on one H200."]}